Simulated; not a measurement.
{"material": "amorphous H₃₇B₃₆Si₂₇ at 2.069 g/cm³", "nominal_atomic_percent": {"B": 36.0, "H": 37.0, "Si": 27.0}, "how_its_cells_were_made": "Learned potentials (NEPs) cooled 6 melts of about 136 atoms (starting temperature 2000 to 2300 K) at 4.4 to 20 K/ps, at the stated density. Of several coolings of each, the amorphous one of lowest energy was annealed by the learned potential PET-MAD. The amorphous ones were 6 from NEP89. VASP, in r²SCAN+rVV10 without spin, then relaxed each glass's atoms at 0 K. Springs hindered gas molecules from forming while it was hot. The density is an input. So fast a quench leaves far more dangling bonds than a real film has, and the composition may really crystallise or unmix.", "cell": "Number 2 of 6. One cell's values scatter about the glass's.", "atoms_in_the_cell": {"B": 50, "H": 50, "Si": 37}, "structure": {"method": "A learned potential's quench, last relaxed in r²SCAN+rVV10 by our DFT code.", "cubic_cell_side_angstrom": 10.937, "positions_angstrom": {"B": [[7.48, 2.81, 1.09], [8.79, 8.39, 3.33], [3.77, 8.81, 0.11], [9.78, 8.36, 4.87], [5.24, 2.09, 2.72], [0.61, 6.49, 3.43], [6.95, 0.03, 3.85], [7.94, 6.76, 3.23], [6.84, 1.36, 0.45], [4.0, 6.71, 8.95], [4.17, 7.2, 10.57], [3.26, 9.85, 9.77], [8.68, 4.91, 7.86], [7.62, 1.56, 4.35], [2.73, 6.34, 10.11], [5.77, 2.57, 1.04], [5.89, 1.24, 4.34], [10.34, 5.36, 3.25], [0.7, 8.07, 2.75], [2.06, 9.1, 10.81], [0.86, 3.18, 4.81], [8.23, 1.31, 1.43], [5.45, 0.89, 1.37], [0.34, 1.68, 4.38], [7.01, 0.05, 1.83], [8.86, 7.3, 1.9], [10.13, 8.35, 1.98], [3.06, 9.29, 8.17], [1.46, 7.67, 9.82], [8.29, 0.74, 2.97], [5.52, 0.24, 2.91], [8.61, 7.17, 4.76], [1.78, 8.16, 7.99], [6.51, 3.4, 2.43], [2.32, 6.61, 8.5], [2.63, 7.55, 0.35], [8.64, 2.12, 5.57], [0.47, 7.89, 4.41], [8.1, 2.53, 2.81], [10.5, 9.09, 3.5], [10.28, 6.47, 4.77], [6.34, 2.83, 3.99], [8.9, 5.65, 2.36], [10.5, 6.56, 1.92], [5.62, 4.12, 7.35], [8.81, 5.56, 4.09], [3.42, 7.68, 7.69], [4.32, 8.49, 9.23], [1.67, 9.43, 9.17], [10.26, 2.56, 5.51]], "H": [[10.28, 2.99, 0.9], [9.06, 3.17, 3.03], [9.39, 1.03, 0.86], [10.81, 4.27, 3.18], [7.03, 9.98, 4.5], [7.24, 9.92, 1.35], [6.32, 8.56, 1.92], [9.11, 3.87, 7.38], [2.24, 5.21, 1.88], [10.57, 3.29, 6.42], [8.07, 2.96, 6.24], [6.95, 0.98, 10.26], [0.84, 10.27, 8.92], [2.42, 7.08, 1.41], [0.34, 7.35, 10.08], [4.94, 9.88, 5.69], [5.12, 8.31, 5.03], [8.22, 7.59, 0.95], [6.48, 3.17, 7.2], [1.7, 8.43, 2.24], [3.64, 5.03, 3.17], [7.81, 7.11, 5.63], [3.71, 0.01, 9.84], [10.68, 10.25, 3.55], [2.87, 0.38, 1.11], [8.49, 4.85, 1.61], [4.14, 2.51, 2.83], [8.32, 4.68, 4.71], [3.86, 7.51, 6.61], [8.02, 9.24, 3.2], [10.62, 5.98, 5.8], [8.03, 3.59, 0.39], [4.66, 10.36, 3.05], [0.71, 0.22, 1.93], [4.59, 0.41, 0.72], [1.37, 9.67, 0.65], [9.32, 0.22, 3.14], [1.01, 8.21, 7.1], [10.19, 9.02, 0.92], [4.41, 9.33, 0.97], [3.36, 10.05, 7.31], [2.48, 5.25, 10.49], [6.69, 6.67, 3.33], [10.63, 1.42, 3.42], [0.1, 6.23, 0.92], [6.34, 4.57, 2.4], [7.14, 8.88, 6.34], [1.34, 8.01, 5.23], [4.78, 5.92, 8.6], [1.65, 5.94, 3.45]], "Si": [[4.06, 7.83, 4.11], [6.01, 9.46, 8.91], [1.69, 1.69, 10.86], [10.16, 6.12, 7.95], [5.04, 0.4, 5.94], [2.21, 9.48, 3.98], [6.29, 2.45, 8.74], [5.38, 5.95, 0.59], [2.12, 0.29, 2.41], [10.5, 0.6, 10.55], [0.24, 3.84, 0.07], [5.52, 7.4, 2.33], [5.29, 3.99, 5.36], [8.39, 3.34, 9.1], [7.24, 8.0, 7.55], [7.54, 8.56, 10.22], [3.24, 2.83, 5.4], [8.71, 0.61, 6.86], [10.05, 9.76, 6.31], [9.63, 9.42, 10.15], [1.07, 0.03, 5.54], [6.53, 0.41, 7.7], [2.2, 2.4, 3.37], [2.74, 1.89, 8.76], [1.27, 5.13, 7.74], [4.44, 3.83, 0.27], [4.32, 3.56, 8.88], [6.85, 5.66, 7.91], [9.57, 8.35, 8.07], [3.74, 5.55, 4.56], [7.24, 6.21, 10.18], [2.24, 3.82, 1.38], [9.39, 5.26, 10.01], [0.76, 3.11, 8.79], [1.81, 4.7, 5.57], [2.89, 0.94, 6.67], [9.86, 1.64, 8.63]]}}, "density": {"method": "It's an input.", "g_per_cm3": 2.07}, "pressure": {"method": "The static pressure at that density, in r²SCAN+rVV10 by our DFT code.", "known_error": "It was within 1.5 GPa of VASP's in 19 films. It depends on the quench, and isn't a prediction of a deposited film's stress.", "gpa": 7.0}, "thermal_conductivity": {"method": "Calculated by the harmonic theory of Allen and Feldman, in r²SCAN+rVV10 without spin, by our plane-wave PAW DFT code. That relaxed the cell's atoms again at its volume, to 0.003 eV/Å, and found its force constants by perturbation theory, at 500 eV and the k-point (¼, ¼, ¼). They were interpolated to 4×4×4 wavevectors, with the long-ranged forces of the Born charges. A mode's diffusivity sums its couplings to the others by the heat flux, and we gave that sum's delta function a Gaussian's standard deviation of 1.6 meV, which is four spacings of the lower half of the modes. The modes have Bose–Einstein statistics, and the structure is frozen at every temperature. Anharmonicity, the long free paths of sound waves, any electrons' heat and a film's interfaces are left out.", "known_error": "It failed its check, and can read far too low. For 17 films of silicon nitride, silicon and carbon at room temperature, it gave a median 0.7 of the measured value, and 0.4 to 1.0 for eight in ten. It told them apart no better than one constant does. Hydrogenated silicon came out at a third of the measured value, and a bulk diamond-like carbon at under a tenth. Three carbon films read 0.8 to 1.5 at room temperature, and 0.4 to 0.9 at 100 K.", "cautions": ["Some of these results are doubtful; see the notes after them."], "at_300_k_w_per_m_k": 0.584, "along_x_y_and_z_at_300_k_w_per_m_k": [0.624, 0.608, 0.519], "by_temperature_w_per_m_k": {"100 K": 0.338, "150 K": 0.439, "200 K": 0.505, "250 K": 0.55, "300 K": 0.584, "400 K": 0.627, "500 K": 0.653, "600 K": 0.669}, "notes_on_the_results": {"cautions": ["In this cell, halving or doubling the Gaussian changes the value at 100 K by 11%."]}}, "dielectric_response": {"method": "Perturbation theory in r²SCAN+rVV10 by our DFT code, on a shifted 2×2×2 mesh, with the ions' part from the harmonic modes at Γ. One soft mode can dominate that part in a cell.", "known_error": "These weren't checked against measurements, and defect levels in a quenched cell's gap can inflate them. In 16 cells the electronic constant was a median 7% above that of a method in VASP, and the static one 11%.", "electronic_dielectric_constant": 11.6, "static_dielectric_constant": 16.2, "mean_born_charges_e": {"B": -0.08, "H": -0.44, "Si": 0.71}}, "run_times": ["r²SCAN+rVV10 relaxation, perturbation theory with a field and Allen–Feldman sums in our DFT code (137 atoms): 770 s on 16 vCPUs (AMD EPYC)."]}